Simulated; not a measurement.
{"formula": "Co5RhTe12", "space_group": "C2/m", "property": "relaxed structure and formation energy", "method": {"name": "r²SCAN+rVV10", "program": "dft", "known_error": "On layered crystals in our tests, it missed measured formation enthalpies by 0.08 eV per atom and volumes by 1.9% on average. Its competing phases and elements may have used any of our builds. Put on one zero, their energies agreed within 0.13 meV per atom in nine of ten, but about one magnetic run in fifty ended in another state."}, "notes": ["A learned potential took the relaxation's first steps, and DFT finished it. No distortion of lower symmetry was looked for, except any that an order of spins or orbitals brings, so the crystal may be unstable against one.", "The values with spin–orbit coupling rest on a further run, with no atom moved. All the others leave it out.", "The hull is built from a list of measured and predicted phases of these elements, in the same method. Most of those were relaxed by a learned potential and then loosely by DFT, which in a few left the potential's cell as it was.", "In our tests the cohesive energies of 22 transition metals missed by 0.4 eV per atom on average, and a compound carries its elements' errors in proportion.", "The states at the Fermi level are averaged over about 0.1 eV.", "A label such as Co1 counts that element's sites, in the structure's order.", "The formation energy is relative to ferromagnetic fcc Co (lower in r²SCAN+rVV10 than its usual form), fcc Rh and trigonal Te.", "Our list of phases has no other structure of this formula, so none was compared."], "values": {"formation_energy_eV_per_atom": -0.198, "energy_above_hull_meV_per_atom": 42, "cohesive_energy_eV_per_atom": 3.58, "band_gap_eV": 0.0, "states_at_fermi_level_per_eV_per_atom": 0.45, "unenhanced_sommerfeld_coefficient_mJ_per_K2_per_mol_of_atoms": 1.05, "density_g_per_cm3": 7.63, "volume_Å3_per_atom": 23.33, "magnetic_order": "none", "formation_energy_with_spin_orbit_eV_per_atom": -0.197, "band_gap_with_spin_orbit_eV": 0.0, "states_at_fermi_level_with_spin_orbit_per_eV_per_atom": 0.46, "dimensions_of_bonding": 2, "is_polar": false, "nearest_neighbours_Å": {"Co–Te": 2.53, "Rh–Te": 2.63}, "neighbours": {"Co1, Co2 and Co3": "6 Te at 2.53 to 2.54 Å [CoTe₆ octahedron, angles 85 to 95°]", "Rh": "6 Te at 2.63 Å [RhTe₆ octahedron, angles 85 to 95°]", "Te1 and Te3": "2 Co at 2.53 Å and 1 Rh at 2.63 Å", "Te2 and Te4": "3 Co at 2.53 to 2.54 Å"}, "shortest_distances_of_other_pairs_Å": {"Co–Co": 3.72, "Co–Rh": 3.73}, "lowest_mixture_of_other_formulas": [{"formula": "CoTe2", "space_group": "Pnnm", "share_of_atoms": 0.833, "formation_energy_eV_per_atom": -0.192, "structure_is_from": "the Materials Project"}, {"formula": "RhTe2", "space_group": "C2/m", "share_of_atoms": 0.167, "formation_energy_eV_per_atom": -0.479, "structure_is_by_analogy": true}], "energy_above_that_mixture_meV_per_atom": 42}, "structure": {"cell": {"a": 6.477, "b": 11.2, "c": 11.779, "beta": 100.57}, "sites": [["Co", "2a", 0, 0, 0], ["Co", "4g", 0, 0.3321, 0], ["Co", "4h", 0, 0.1666, 0.5], ["Rh", "2d", 0, 0.5, 0.5], ["Te", "4i", 0.1149, 0, 0.3805], ["Te", "4i", 0.2951, 0, 0.8852], ["Te", "8j", 0.133, 0.3274, 0.3805], ["Te", "8j", 0.206, 0.1664, 0.1159]], "relaxed_in": "r²SCAN+rVV10", "before_relaxation": {"source": "a calculated one from the Alexandria database", "space_group": "C2/m", "cell": {"a": 6.538, "b": 11.323, "c": 11.856, "beta": 100.74}, "sites": [["Co", "2a", 0, 0, 0], ["Co", "4g", 0, 0.3316, 0], ["Co", "4h", 0, 0.1667, 0.5], ["Rh", "2d", 0, 0.5, 0.5], ["Te", "4i", 0.113, 0, 0.381], ["Te", "4i", 0.2952, 0, 0.8861], ["Te", "8j", 0.133, 0.3267, 0.381], ["Te", "8j", 0.2059, 0.1664, 0.1153]]}}, "notes_on_the_results": {"notes": ["Through their 6 Te, Co1 and Co2 each share edges with 6 Co. Through its 6 Te, Co3 shares edges with 3 Co and 3 Rh. Through its 6 Te, Rh shares edges with 6 Co.", "The strongest bonds, judged by their lengths, form layers, and the shortest contact between those is Te–Te at 3.70 Å.", "The RhTe₂ in the mixture lies 24 meV per atom below a measured form, which is in space group Pa-3 (COD 4124648).", "No lower state came from starting with parallel or opposed spins."]}, "run_times": {"relaxation_and_ground_state": ["The learned potential PET-OMat, first guess at the structure, which DFT may not use (18 atoms): 7 s on 4 vCPUs (AMD EPYC).", "r²SCAN+rVV10 single point, 19 runs: from 8 s (18 atoms, 96 k-points, light settings) to 2.8 min (36 atoms, 48 k-points, spin-polarised, light settings) on 16 vCPUs, summing to 11 min.", "r²SCAN+rVV10 relaxation, 2 runs (18 atoms): 19 s (108 k-points, 6 steps) and 32 s (252 k-points, 3 steps) on 16 vCPUs (AMD EPYC).", "r²SCAN+rVV10 single point with band energies (18 atoms, 147 k-points, bands at 159 k-points): 27 s on 16 vCPUs (AMD EPYC).", "r²SCAN+rVV10 single point with density of states (18 atoms, 42 k-points, 336-point k-mesh for the density of states): 34 s on 16 vCPUs (Intel Xeon).", "r²SCAN+rVV10+SOC single point with density of states (18 atoms, 42 k-points, 336-point k-mesh for the density of states): 49 s on 16 vCPUs (AMD EPYC).", "Together these used 3.6 vCPU-hours."]}}